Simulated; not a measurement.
{"series": "Ions by the loss of O from Rh(O)Hₙ, in the gas", "what_changes": "the number of H ligands, n", "about": "These values are gathered from the members' own records, and the series may have further members that aren't given here. A pair of members is compared in the methods that have both. The methods disagree on it if two put it in opposite orders, each by more than any stated margin, and it's otherwise too close to tell if one is within that margin. Signs are counted likewise. A percentage is null where the mean size is within the margin. Agreement between methods doesn't show that they're right.", "quantities": [{"quantity": "the threshold at 0 K of dissociative attachment, with the electron on what is lost, in eV", "methods_and_checks": ["A threshold is the least energy that an electron has to bring for the parts at rest, with no barrier or resonance calculated, and a negative one means that the step gives out energy. Single points in PySCF, in a triple-zeta basis with diffuse functions (quadruple zeta for CCSD(T)), on ωB97X-D3(BJ) structures, with a shared spin–orbit shift and, unless the value is vertical, zero-point energy. A member may never have been made. Each ion has the lowest form that any start reached. Other isomers weren't searched for, and may lie lower. Thresholds of attachment aren't checked against measurements."], "members": [{"member": "e⁻ + RhO → Rh + O⁻", "note": "The doublet of Rh lies too close to its quartet to be sure of its spin. One determinant may give only part of the spin–orbit lowering of the free Rh, so thresholds that produce it may be too high.", "ωB97M-V": 2.58, "PBE0-D3(BJ)": 2.6, "r²SCAN-D4": 2.92, "B2GP-PLYP-D3(BJ)": 2.89, "CCSD(T)": 2.72}, {"member": "e⁻ + Rh(O)H → RhH + O⁻", "note": "ωB97M-V is 0.39 eV from CCSD(T) for this value, so the main value is unsure.", "ωB97M-V": 2.04, "PBE0-D3(BJ)": 2.24, "r²SCAN-D4": 2.67, "B2GP-PLYP-D3(BJ)": 2.6, "CCSD(T)": 2.43}, {"member": "e⁻ + Rh(O)H2 → RhH2 + O⁻", "note": "ωB97M-V is 0.37 eV from CCSD(T) for this value, so the main value is unsure.", "ωB97M-V": 1.73, "PBE0-D3(BJ)": 1.96, "r²SCAN-D4": 2.41, "B2GP-PLYP-D3(BJ)": 1.99, "CCSD(T)": 2.1}], "agreement": {"margin": 0.05, "all methods": {"on_each_member's_sign": {"agree": 3, "disagree": 0}, "on_each_pair's_order": {"agree": 3, "disagree": 0}}, "PBE0-D3(BJ) against ωB97M-V": {"on_each_member's_sign": {"agree": 3, "disagree": 0}, "on_each_pair's_order": {"agree": 3, "disagree": 0}, "mean_difference": 0.15, "mean_absolute_difference_as_percent_of_the_mean_size": 7.1, "mean_absolute_difference_in_changes_between_members_as_percent_of_their_mean_size": 24.7}, "r²SCAN-D4 against ωB97M-V": {"on_each_member's_sign": {"agree": 3, "disagree": 0}, "on_each_pair's_order": {"agree": 3, "disagree": 0}, "mean_difference": 0.55, "mean_absolute_difference_as_percent_of_the_mean_size": 26.0, "mean_absolute_difference_in_changes_between_members_as_percent_of_their_mean_size": 40.0}, "B2GP-PLYP-D3(BJ) against ωB97M-V": {"on_each_member's_sign": {"agree": 3, "disagree": 0}, "on_each_pair's_order": {"agree": 3, "disagree": 0}, "mean_difference": 0.377, "mean_absolute_difference_as_percent_of_the_mean_size": 17.8, "mean_absolute_difference_in_changes_between_members_as_percent_of_their_mean_size": 35.3}, "CCSD(T) against ωB97M-V": {"on_each_member's_sign": {"agree": 3, "disagree": 0}, "on_each_pair's_order": {"agree": 3, "disagree": 0}, "mean_difference": 0.3, "mean_absolute_difference_as_percent_of_the_mean_size": 14.2, "mean_absolute_difference_in_changes_between_members_as_percent_of_their_mean_size": 29.4}}}, {"quantity": "the threshold at 0 K of dissociative ionisation, in eV", "methods_and_checks": ["A threshold is the least energy that an electron has to bring for the parts at rest, with no barrier or resonance calculated, and a negative one means that the step gives out energy. Single points in PySCF, in a triple-zeta basis with diffuse functions (quadruple zeta for CCSD(T)), on ωB97X-D3(BJ) structures, with a shared spin–orbit shift and, unless the value is vertical, zero-point energy. A member may never have been made. Each ion has the lowest form that any start reached. Other isomers weren't searched for, and may lie lower. The check that follows covers only the members that are marked as within it. On 16 measured thresholds of dissociative ionisation (of halomethanes, three hydrides and three carbonyls), ωB97M-V is off by a mean of 0.25 eV (2.1%), which passes the limit of 3% that was set beforehand, as do its trends."], "members": [{"member": "e⁻ + RhO → Rh⁺ + O + 2 e⁻", "note": "ωB97M-V is 0.40 eV from CCSD(T) for this value, so the main value is unsure. CCSD(T) is unsure, since its triples move it by 0.83 eV for this value. Its own record has more doubts.", "ωB97M-V": 11.16, "PBE0-D3(BJ)": 11.49, "r²SCAN-D4": 12.11, "B2GP-PLYP-D3(BJ)": 11.66, "CCSD(T)": 11.55}, {"member": "e⁻ + Rh(O)H → RhH⁺ + O + 2 e⁻", "note": "ωB97M-V is 0.44 eV from CCSD(T) for this value, so the main value is unsure. CCSD(T) is unsure, since its triples move it by 0.79 eV for this value.", "ωB97M-V": 11.77, "PBE0-D3(BJ)": 12.15, "r²SCAN-D4": 12.85, "B2GP-PLYP-D3(BJ)": 12.45, "CCSD(T)": 12.22}], "agreement": {"margin": 0.05, "all methods": {"on_each_member's_sign": {"agree": 2, "disagree": 0}, "on_each_pair's_order": {"agree": 1, "disagree": 0}}, "PBE0-D3(BJ) against ωB97M-V": {"on_each_member's_sign": {"agree": 2, "disagree": 0}, "on_each_pair's_order": {"agree": 1, "disagree": 0}, "mean_difference": 0.355, "mean_absolute_difference_as_percent_of_the_mean_size": 3.1, "mean_absolute_difference_in_changes_between_members_as_percent_of_their_mean_size": 8.2}, "r²SCAN-D4 against ωB97M-V": {"on_each_member's_sign": {"agree": 2, "disagree": 0}, "on_each_pair's_order": {"agree": 1, "disagree": 0}, "mean_difference": 1.01, "mean_absolute_difference_as_percent_of_the_mean_size": 8.9, "mean_absolute_difference_in_changes_between_members_as_percent_of_their_mean_size": 21.3}, "B2GP-PLYP-D3(BJ) against ωB97M-V": {"on_each_member's_sign": {"agree": 2, "disagree": 0}, "on_each_pair's_order": {"agree": 1, "disagree": 0}, "mean_difference": 0.59, "mean_absolute_difference_as_percent_of_the_mean_size": 5.1, "mean_absolute_difference_in_changes_between_members_as_percent_of_their_mean_size": 29.5}, "CCSD(T) against ωB97M-V": {"on_each_member's_sign": {"agree": 2, "disagree": 0}, "on_each_pair's_order": {"agree": 1, "disagree": 0}, "mean_difference": 0.42, "mean_absolute_difference_as_percent_of_the_mean_size": 3.7, "mean_absolute_difference_in_changes_between_members_as_percent_of_their_mean_size": 9.8}}}, {"quantity": "the threshold at 0 K of dissociative attachment, with the electron on what remains, in eV", "methods_and_checks": ["A threshold is the least energy that an electron has to bring for the parts at rest, with no barrier or resonance calculated, and a negative one means that the step gives out energy. Single points in PySCF, in a triple-zeta basis with diffuse functions (quadruple zeta for CCSD(T)), on ωB97X-D3(BJ) structures, with a shared spin–orbit shift and, unless the value is vertical, zero-point energy. A member may never have been made. Each ion has the lowest form that any start reached. Other isomers weren't searched for, and may lie lower. Thresholds of attachment aren't checked against measurements."], "members": [{"member": "e⁻ + RhO → Rh⁻ + O", "note": "One determinant may give only part of the spin–orbit lowering of the free Rh⁻, so thresholds that produce it may be too high.", "ωB97M-V": 3.04, "PBE0-D3(BJ)": 3.05, "r²SCAN-D4": 3.4, "B2GP-PLYP-D3(BJ)": 3.29, "CCSD(T)": 2.98}, {"member": "e⁻ + Rh(O)H → RhH⁻ + O", "note": "In the reference determinant of CCSD(T), RhH⁻ is a mixture of spins (⟨S²⟩ is 1.13, against 0.75 for a pure doublet), which makes CCSD(T) and B2GP-PLYP-D3(BJ) less sure.", "ωB97M-V": 2.73, "PBE0-D3(BJ)": 2.81, "r²SCAN-D4": 3.25, "B2GP-PLYP-D3(BJ)": 3.36, "CCSD(T)": 2.88}], "agreement": {"margin": 0.05, "all methods": {"on_each_member's_sign": {"agree": 2, "disagree": 0}, "on_each_pair's_order": {"agree": 0, "disagree": 1}}, "PBE0-D3(BJ) against ωB97M-V": {"on_each_member's_sign": {"agree": 2, "disagree": 0}, "on_each_pair's_order": {"agree": 1, "disagree": 0}, "mean_difference": 0.045, "mean_absolute_difference_as_percent_of_the_mean_size": 1.6, "mean_absolute_difference_in_changes_between_members_as_percent_of_their_mean_size": 22.6}, "r²SCAN-D4 against ωB97M-V": {"on_each_member's_sign": {"agree": 2, "disagree": 0}, "on_each_pair's_order": {"agree": 1, "disagree": 0}, "mean_difference": 0.44, "mean_absolute_difference_as_percent_of_the_mean_size": 15.3, "mean_absolute_difference_in_changes_between_members_as_percent_of_their_mean_size": 51.6}, "B2GP-PLYP-D3(BJ) against ωB97M-V": {"on_each_member's_sign": {"agree": 2, "disagree": 0}, "on_each_pair's_order": {"agree": 0, "disagree": 1}, "mean_difference": 0.44, "mean_absolute_difference_as_percent_of_the_mean_size": 15.3, "mean_absolute_difference_in_changes_between_members_as_percent_of_their_mean_size": 122.6}, "CCSD(T) against ωB97M-V": {"on_each_member's_sign": {"agree": 2, "disagree": 0}, "on_each_pair's_order": {"agree": 1, "disagree": 0}, "mean_difference": 0.045, "mean_absolute_difference_as_percent_of_the_mean_size": 3.6, "mean_absolute_difference_in_changes_between_members_as_percent_of_their_mean_size": 67.7}}}]}